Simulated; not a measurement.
{"series": "Adatoms on Ir(111) under 3% of biaxial tension", "what_changes": "the adatom", "about": "These values are gathered from the members' own records, and the series may have further members that aren't given here. A pair of members is compared in the methods that have both. The methods disagree on it if two put it in opposite orders, each by more than any stated margin, and it's otherwise too close to tell if one is within that margin. Signs are counted likewise. A percentage is null where the mean size is within the margin. Agreement between methods doesn't show that they're right.", "quantities": [{"quantity": "barrier for hopping, in the easiest direction, in eV", "methods_and_checks": ["Plane-wave PAW in the DFT code. Sites and paths were searched on a learned potential that was corrected to each member's first method, and were converged in every semilocal one, while any hybrid's values are single points. A barrier for hopping is the highest saddle on the lowest route that was found from the adatom's lowest site to a copy of it, less that site's energy. On flat faces, mostly of metals, r²SCAN+rVV10's barriers have a median error of 26% against 87 measurements, which misses our mark of 20%. No strained, capped, alloyed or partly covered metal was among them."], "members": [{"member": "Al", "note": "Its own record lists a doubt.", "r²SCAN+rVV10": 0.363, "PBEsol": 0.334, "RPBE": 0.321}, {"member": "Ti", "note": "Its own record lists a doubt.", "r²SCAN+rVV10": 0.459, "PBEsol": 0.454, "RPBE": 0.42}, {"member": "Mn", "note": "Its own record lists a doubt.", "r²SCAN+rVV10": 0.221, "PBEsol": 0.271, "RPBE": 0.222}, {"member": "Co", "note": "Its own record lists a doubt.", "r²SCAN+rVV10": 0.272, "PBEsol": 0.425, "RPBE": 0.312}, {"member": "Ni", "note": "Its own record lists a doubt.", "r²SCAN+rVV10": 0.362, "PBEsol": 0.371, "RPBE": 0.322}, {"member": "Cu", "note": "Its own record lists a doubt.", "r²SCAN+rVV10": 0.166, "PBEsol": 0.168, "RPBE": 0.135}, {"member": "Mo", "note": "Its own record lists a doubt.", "r²SCAN+rVV10": 0.631, "PBEsol": 0.643, "RPBE": 0.605}, {"member": "Ru", "note": "Its own record lists a doubt.", "r²SCAN+rVV10": 0.411, "PBEsol": 0.661, "RPBE": 0.523}, {"member": "Ag", "note": "Its own record lists a doubt.", "r²SCAN+rVV10": 0.125, "PBEsol": 0.13, "RPBE": 0.097}, {"member": "Ta", "note": "Its own record lists a doubt.", "r²SCAN+rVV10": 0.593, "PBEsol": 0.596, "RPBE": 0.562}, {"member": "W", "note": "Its own record lists a doubt.", "r²SCAN+rVV10": 0.699, "PBEsol": 0.702, "RPBE": 0.671}, {"member": "Ir", "note": "Its own record lists a doubt.", "r²SCAN+rVV10": 0.666, "PBEsol": 0.763, "RPBE": 0.685}, {"member": "Pt", "note": "Its own record lists a doubt.", "r²SCAN+rVV10": 0.335, "PBEsol": 0.331, "RPBE": 0.282}, {"member": "Au", "note": "Its own record lists a doubt.", "r²SCAN+rVV10": 0.193, "PBEsol": 0.192, "RPBE": 0.153}], "agreement": {"margin": 0.02, "all methods": {"on_each_member's_sign": {"agree": 14, "disagree": 0}, "on_each_pair's_order": {"agree": 81, "disagree": 6, "too_close_to_tell": 4}}, "PBEsol against r²SCAN+rVV10": {"on_each_member's_sign": {"agree": 14, "disagree": 0}, "on_each_pair's_order": {"agree": 82, "disagree": 6, "too_close_to_tell": 3}, "mean_difference": 0.0389, "mean_absolute_difference_as_percent_of_the_mean_size": 11.3, "mean_absolute_difference_in_changes_between_members_as_percent_of_their_mean_size": 32.4}, "RPBE against r²SCAN+rVV10": {"on_each_member's_sign": {"agree": 14, "disagree": 0}, "on_each_pair's_order": {"agree": 84, "disagree": 2, "too_close_to_tell": 5}, "mean_difference": -0.0133, "mean_absolute_difference_as_percent_of_the_mean_size": 9.6, "mean_absolute_difference_in_changes_between_members_as_percent_of_their_mean_size": 19.1}}}, {"quantity": "adsorption energy, in eV", "methods_and_checks": ["Plane-wave PAW in the DFT code. Sites and paths were searched on a learned potential that was corrected to each member's first method, and were converged in every semilocal one, while any hybrid's values are single points. An adsorption energy is from the clean slab and the free atom, and is negative where the atom binds. Against 26 measured adsorption energies of metal atoms, nearly all on metals, r²SCAN+rVV10's median error is 26% (0.53 eV; always guessing the measured median gives 15%), and it binds too strongly in 21. That misses our mark of 10%."], "members": [{"member": "Al", "note": "Its own record lists a doubt.", "r²SCAN+rVV10": -5.126, "PBEsol": -5.041, "RPBE": -4.278}, {"member": "Ti", "note": "Its own record lists a doubt.", "r²SCAN+rVV10": -6.789, "PBEsol": -7.518, "RPBE": -6.426}, {"member": "Mn", "note": "Its own record lists a doubt.", "r²SCAN+rVV10": -4.162, "PBEsol": -4.421, "RPBE": -3.501}, {"member": "Co", "note": "Its own record lists a doubt.", "r²SCAN+rVV10": -4.328, "PBEsol": -4.992, "RPBE": -3.742}, {"member": "Ni", "note": "Its own record lists a doubt.", "r²SCAN+rVV10": -4.311, "PBEsol": -4.886, "RPBE": -3.746}, {"member": "Cu", "note": "Its own record lists a doubt.", "r²SCAN+rVV10": -3.778, "PBEsol": -3.703, "RPBE": -2.863}, {"member": "Mo", "note": "Its own record lists a doubt.", "r²SCAN+rVV10": -5.416, "PBEsol": -6.38, "RPBE": -5.115}, {"member": "Ru", "note": "Its own record lists a doubt.", "r²SCAN+rVV10": -5.385, "PBEsol": -6.264, "RPBE": -4.818}, {"member": "Ag", "note": "Its own record lists a doubt.", "r²SCAN+rVV10": -3.073, "PBEsol": -2.967, "RPBE": -2.155}, {"member": "Ta", "note": "Its own record lists a doubt.", "r²SCAN+rVV10": -8.85, "PBEsol": -9.285, "RPBE": -7.919}, {"member": "W", "note": "Its own record lists a doubt.", "r²SCAN+rVV10": -7.288, "PBEsol": -7.994, "RPBE": -6.699}, {"member": "Ir", "note": "Its own record lists a doubt.", "r²SCAN+rVV10": -6.068, "PBEsol": -6.78, "RPBE": -5.33}, {"member": "Pt", "note": "Its own record lists a doubt.", "r²SCAN+rVV10": -5.365, "PBEsol": -5.605, "RPBE": -4.399}, {"member": "Au", "note": "Its own record lists a doubt.", "r²SCAN+rVV10": -3.592, "PBEsol": -3.499, "RPBE": -2.559}], "agreement": {"margin": 0.02, "all methods": {"on_each_member's_sign": {"agree": 14, "disagree": 0}, "on_each_pair's_order": {"agree": 89, "disagree": 0, "too_close_to_tell": 2}}, "PBEsol against r²SCAN+rVV10": {"on_each_member's_sign": {"agree": 14, "disagree": 0}, "on_each_pair's_order": {"agree": 89, "disagree": 0, "too_close_to_tell": 2}, "mean_difference": -0.415, "mean_absolute_difference_as_percent_of_the_mean_size": 8.9, "mean_absolute_difference_in_changes_between_members_as_percent_of_their_mean_size": 24.9}, "RPBE against r²SCAN+rVV10": {"on_each_member's_sign": {"agree": 14, "disagree": 0}, "on_each_pair's_order": {"agree": 89, "disagree": 0, "too_close_to_tell": 2}, "mean_difference": 0.713, "mean_absolute_difference_as_percent_of_the_mean_size": 13.6, "mean_absolute_difference_in_changes_between_members_as_percent_of_their_mean_size": 14.8}}}]}